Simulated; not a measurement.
{"formula": "ThTcI", "space_group": "R-3m", "property": "band gap", "method": {"name": "HSE06, without phonons or spin–orbit coupling", "program": "dft", "known_error": "In our tests HSE06 closed several narrow gaps, of up to 0.3 eV, and an optical one of 0.75 eV. A zero can also be false where the real crystal has a lower symmetry."}, "notes": ["The calculation keeps the crystal's symmetry, so it could miss a gap that needs orbitals or charges to order, or atoms to pair."], "values": {"band_gap_eV": 0.0, "band_gap_with_spin_orbit_eV": null}, "structure": {"cell": {"a": 4.178, "c": 36.201}, "sites": [["Th", "6c", 0, 0, 0.0561], ["Tc", "6c", 0, 0, 0.3418], ["I", "6c", 0, 0, 0.2141]], "relaxed_in": "r²SCAN+rVV10", "starting_structure": "a calculated one from the Open Quantum Materials Database"}, "ground_state": {"method": "r²SCAN+rVV10", "program": "dft", "energy_above_hull_meV_per_atom": 0, "band_gap_eV": 0.0, "band_gap_with_spin_orbit_eV": 0.0, "magnetic_order": "none"}, "notes_on_the_results": {"notes": ["HSE06 with spin–orbit coupling wasn't run, since so plain a metal would have no gap with it either."]}, "run_times": {"this_property": ["HSE06 single point with band energies (6 atoms, 100 k-points, bands at 7 k-points): 49 s on 16 vCPUs (Intel Xeon).", "HSE06 single point (6 atoms, 100 k-points): 26 s on 16 vCPUs (Intel Xeon).", "Together these used 20 vCPU-minutes."]}}